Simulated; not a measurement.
{"material": "amorphous SiO₂/largely crystalline HfO₂ with an oxide layer of 75% Sc and 25% La", "family": "dipole layers between amorphous silica and largely crystalline hafnia", "design": {"dopant": "La", "codopant": "Sc", "share": 75}, "added_cations_1e14_per_cm2": {"La": 1.81, "Sc": 5.44}, "method": "Learned potentials made this structure. NEP89 quenched the two films, and PET-MAD relaxed them, and then, with every mass set to 25 u, melted the middle of the stack at 5000 K, held it at 3200 K for 4.5 ps, cooled it to 1400 K in 9 ps and then to 100 K, and relaxed it. r²SCAN at 500 eV (PAW, Γ point, dipole correction) then relaxed it for up to 12 steps, towards 0.12 eV/Å. Atoms tagged 0 stayed where the potentials put them, and those tagged 2 moved as one body. The undoped stacks' and crystalline oxides' values were calculated beforehand in the DFT code, with the same PAW files. A threshold shift is the vacuum step of a blank, which is the same stack with a layer of HfO₂, less this stack's.", "check_against_measurements": "This method missed its check: for six elements, differences between mean shifts were 0.32 V off, where 0.25 was allowed and predicting no change gives 0.44. That supports a large change's direction, and not its size. The other quantities are unchecked. Measured with Sc alone, in other stacks: −0.05 V for a whole film of its oxide, with fixed charge taken out (Adachi et al., ECS Transactions 11(4), 157, 2007).", "limits": "There is no silicon channel, gate metal or fixed charge, and the layer was put at the interface by hand. The potentials have no explicit long-range electrostatics. PET-MAD's energies favour large dipoles more than r²SCAN's do, so it probably exaggerates differences between layers. The slab's free faces can set its gap. The melt's height is fixed by an assumed volume for each oxide, which the added thickness mostly repeats.", "note": "This is one small glass. Its step scatters from glass to glass by 0.6 to 1.2 V, depending on the layer, so only the mean of many is a prediction. A state's shares are as the DFT code divides it among the atoms, and another division would give other shares.", "zero_of_the_shifts": "The blank only adds HfO₂ to HfO₂, which should shift nothing, yet its vacuum step lies 0.26 ± 0.05 V from that of the stack with no layer, for an unknown cause. So the zero of these shifts is unsure by about that much, and those from the blank were mostly more negative than the measured ones.", "threshold_shift_of_all_cells_V": {"mean": -0.344, "standard_error": 0.061, "cells": 128, "mean_from_the_stack_with_no_layer": -0.079}, "r2SCAN": {"vacuum_step_hafnia_less_silica_eV": -1.953, "slab_gap_eV": 3.937, "highest_filled_state_shares": {"O": 0.95, "Si": 0.03, "Hf": 0.0, "La": 0.02, "Sc": 0.01}, "lowest_empty_state_shares": {"O": 0.39, "Si": 0.0, "Hf": 0.58, "La": 0.0, "Sc": 0.03}, "threshold_shift_V": -0.05, "largest_force_left_eV_per_angstrom": 0.058, "dopants": {"La": {"effective_coordination_number": 4.87, "oxygen_bond_angstrom": 2.392, "share_of_its_oxygens_on_Si": 0.58, "share_of_its_oxygens_on_Hf": 0.33}, "Sc": {"effective_coordination_number": 5.12, "oxygen_bond_angstrom": 2.099, "share_of_its_oxygens_on_Si": 0.44, "share_of_its_oxygens_on_Hf": 0.56}}, "Si_O_Si_bridges": 41, "oxygens_on_one_Si": 14, "O_O_bonds": 0}, "structure_from_the_learned_potentials": {"cell_angstrom": [10.5, 10.5, 30.0], "elements": "O O Si O Si Si Si O O O O Si O O O O O O O Si O Si O Si O Si Si O O Si O Si O O O O O Si O O Si O Si Si O O Si O O O O Si Si O O O Si O Si O O O O O O O O Si O Si Si O Hf O O Hf O Hf O O Hf O Hf O O O O O Hf Hf O O Hf O O O O Hf O O Hf O O O O O O O Hf Hf O O O O Hf O Hf O Hf Hf O O Hf Hf Hf O O Hf O O Hf O Hf O O O O Hf O Hf O O O O La Sc La O O Sc O Sc O O O O O O Sc Sc O O Sc O", "tags": "01110001101101101001010101101101101111000100010111111011000110001001110122111111122221211221121121211211112212212122222112221121222221112211212111111111111111111111", "positions_angstrom": [[1.367, 3.552, 9.47], [0.427, 4.855, 12.008], [6.936, 4.747, 9.974], [1.235, 5.034, 17.103], [2.68, 0.043, 7.675], [1.785, 3.06, 7.974], [7.221, 2.867, 6.359], [8.336, 0.841, 11.23], [4.02, 6.611, 15.974], [1.906, 1.447, 7.907], [9.72, 8.468, 11.927], [3.229, 7.346, 12.118], [5.672, 4.278, 9.062], [3.703, 7.6, 13.658], [3.579, 5.789, 11.773], [3.459, 10.0, 9.021], [3.51, 0.927, 12.196], [0.466, 3.497, 7.049], [2.461, 7.602, 9.001], [2.506, 0.608, 15.586], [6.526, 1.433, 5.958], [4.869, 6.835, 14.614], [8.234, 2.994, 7.711], [8.437, 2.434, 11.474], [9.153, 5.465, 6.981], [4.971, 4.963, 12.186], [7.573, 1.401, 16.92], [6.089, 9.77, 7.192], [7.52, 3.373, 10.534], [7.077, 10.35, 10.972], [8.081, 5.749, 9.3], [0.558, 9.073, 11.393], [1.71, 2.642, 11.994], [5.876, 3.805, 6.572], [3.208, 1.263, 18.878], [1.685, 7.935, 12.12], [6.193, 5.485, 11.246], [0.762, 3.528, 11.035], [10.291, 7.312, 8.294], [7.688, 7.738, 7.77], [4.943, 3.433, 7.883], [8.512, 0.073, 17.111], [8.811, 6.591, 8.102], [9.366, 3.856, 6.829], [3.839, 0.305, 6.528], [3.961, 8.366, 11.129], [5.399, 0.698, 6.924], [4.803, 3.337, 12.116], [8.64, 5.6, 13.493], [3.788, 1.612, 15.779], [10.306, 9.312, 14.615], [10.235, 5.185, 13.497], [5.328, 1.899, 15.224], [5.242, 8.067, 8.982], [9.903, 2.735, 10.884], [8.128, 2.798, 13.011], [3.756, 8.474, 9.553], [8.5, 3.417, 5.44], [6.584, 8.789, 8.359], [5.813, 0.94, 11.095], [10.227, 3.969, 14.595], [1.533, 9.385, 7.379], [3.312, 3.668, 7.672], [7.314, 9.8, 9.408], [6.21, 0.915, 16.215], [0.505, 9.265, 9.772], [5.182, 1.82, 8.114], [1.982, 1.184, 12.605], [5.302, 5.549, 13.69], [4.945, 1.674, 12.236], [1.046, 8.33, 8.558], [1.08, 10.474, 12.029], [8.468, 9.66, 23.026], [4.97, 0.596, 24.553], [8.454, 2.48, 16.137], [1.47, 0.262, 19.204], [1.445, 9.411, 20.873], [4.956, 5.395, 19.271], [10.25, 9.372, 18.854], [4.873, 9.363, 20.744], [10.236, 2.761, 20.5], [10.216, 5.528, 22.744], [1.464, 4.409, 23.03], [3.218, 0.272, 22.742], [3.216, 5.52, 22.735], [2.871, 9.528, 15.414], [10.218, 0.278, 22.734], [8.774, 5.113, 16.978], [1.488, 5.331, 19.111], [6.718, 6.996, 24.126], [1.466, 0.594, 24.554], [6.892, 9.447, 18.947], [3.222, 8.1, 17.048], [1.463, 3.037, 24.504], [1.188, 7.954, 16.522], [8.532, 9.343, 20.901], [4.963, 3.038, 24.508], [8.487, 5.331, 18.953], [3.216, 2.994, 22.548], [5.162, 1.613, 20.359], [6.787, 2.802, 20.398], [8.465, 5.848, 24.56], [2.882, 9.233, 18.813], [1.451, 4.14, 20.853], [1.476, 6.853, 20.585], [10.253, 1.422, 18.87], [10.216, 8.251, 22.547], [6.717, 8.249, 22.543], [6.709, 8.029, 20.398], [10.218, 6.998, 24.132], [4.967, 5.847, 24.549], [4.942, 9.07, 17.35], [10.218, 3.002, 22.546], [8.493, 4.147, 20.831], [3.218, 6.993, 24.123], [3.217, 8.246, 22.539], [10.219, 1.745, 24.128], [6.719, 0.277, 22.736], [6.718, 1.743, 24.132], [3.334, 2.672, 20.403], [8.46, 1.584, 20.741], [8.468, 0.595, 24.554], [1.467, 9.66, 23.025], [3.218, 1.743, 24.132], [10.22, 7.953, 20.371], [4.996, 4.126, 20.908], [8.467, 8.29, 24.5], [3.166, 8.005, 20.448], [4.966, 8.288, 24.497], [8.469, 3.036, 24.502], [4.967, 4.405, 23.029], [6.718, 5.524, 22.738], [8.468, 4.412, 23.032], [3.269, 6.696, 18.689], [6.538, 6.798, 18.55], [3.302, 4.148, 18.993], [1.469, 8.288, 24.498], [4.968, 9.659, 23.026], [6.201, 7.643, 15.059], [8.581, 0.157, 19.299], [1.469, 5.847, 24.556], [6.652, 4.271, 18.96], [6.712, 2.998, 22.551], [4.966, 6.836, 20.659], [0.193, 3.013, 16.678], [7.905, 3.843, 14.61], [8.251, 8.065, 13.532], [5.484, 1.325, 13.72], [6.001, 3.346, 15.283], [4.828, 10.464, 18.992], [1.771, 1.192, 14.234], [1.375, 8.258, 14.383], [10.271, 6.6, 18.732], [8.752, 7.922, 16.447], [1.509, 1.627, 20.701], [6.956, 9.193, 12.065], [7.242, 1.68, 18.513], [10.22, 4.039, 18.951], [10.098, 9.394, 16.567], [10.281, 6.332, 16.489], [1.382, 0.669, 16.81], [0.442, 6.451, 14.314], [6.772, 8.197, 17.05], [8.404, 6.874, 20.406]]}, "structure_after_r2SCAN": {"cell_angstrom": [10.5, 10.5, 30.0], "elements": "O O Si O Si Si Si O O O O Si O O O O O O O Si O Si O Si O Si Si O O Si O Si O O O O O Si O O Si O Si Si O O Si O O O O Si Si O O O Si O Si O O O O O O O O Si O Si Si O Hf O O Hf O Hf O O Hf O Hf O O O O O Hf Hf O O Hf O O O O Hf O O Hf O O O O O O O Hf Hf O O O O Hf O Hf O Hf Hf O O Hf Hf Hf O O Hf O O Hf O Hf O O O O Hf O Hf O O O O La Sc La O O Sc O Sc O O O O O O Sc Sc O O Sc O", "tags": "01110001101101101001010101101101101111000100010111111011000110001001110122111111122221211221121121211211112212212122222112221121222221112211212111111111111111111111", "positions_angstrom": [[1.367, 3.552, 9.47], [0.373, 4.82, 11.834], [6.956, 4.726, 9.95], [1.318, 4.773, 16.755], [2.68, 0.043, 7.675], [1.785, 3.06, 7.974], [7.221, 2.867, 6.359], [8.254, 0.808, 11.298], [4.108, 6.285, 15.846], [1.906, 1.447, 7.907], [9.686, 8.288, 11.772], [3.209, 7.221, 11.981], [5.672, 4.278, 9.062], [3.661, 7.324, 13.548], [3.537, 5.698, 11.522], [3.459, 10.0, 9.021], [3.418, 0.818, 12.012], [0.466, 3.497, 7.049], [2.461, 7.602, 9.001], [2.634, 0.407, 15.437], [6.526, 1.433, 5.958], [4.849, 6.511, 14.438], [8.234, 2.994, 7.711], [8.408, 2.404, 11.471], [9.153, 5.465, 6.981], [4.884, 4.824, 11.967], [7.665, 1.15, 16.61], [6.089, 9.77, 7.192], [7.522, 3.344, 10.498], [7.023, 10.321, 10.944], [8.081, 5.749, 9.3], [0.518, 8.985, 11.358], [1.62, 2.575, 11.998], [5.876, 3.805, 6.572], [3.328, 0.967, 18.579], [1.679, 7.841, 11.992], [6.179, 5.448, 11.206], [0.715, 3.448, 10.978], [10.291, 7.312, 8.294], [7.688, 7.738, 7.77], [4.943, 3.433, 7.883], [8.618, -0.153, 16.818], [8.811, 6.591, 8.102], [9.366, 3.856, 6.829], [3.839, 0.305, 6.528], [3.969, 8.337, 11.128], [5.399, 0.698, 6.924], [4.656, 3.234, 11.754], [8.639, 5.562, 13.414], [3.908, 1.392, 15.701], [10.383, 9.196, 14.416], [10.211, 5.124, 13.314], [5.394, 1.772, 15.064], [5.242, 8.067, 8.982], [9.877, 2.62, 10.832], [8.112, 2.819, 12.989], [3.756, 8.474, 9.553], [8.5, 3.417, 5.44], [6.584, 8.789, 8.359], [5.731, 0.856, 10.926], [10.272, 3.908, 14.405], [1.533, 9.385, 7.379], [3.312, 3.668, 7.672], [7.314, 9.8, 9.408], [6.373, 0.654, 15.788], [0.505, 9.265, 9.772], [5.182, 1.82, 8.114], [1.931, 1.098, 12.535], [5.131, 5.19, 13.541], [4.832, 1.61, 12.012], [1.046, 8.33, 8.558], [0.999, 10.368, 12.065], [8.571, 9.357, 22.665], [5.073, 0.292, 24.192], [8.573, 2.274, 15.932], [1.569, -0.009, 18.895], [1.545, 9.115, 20.535], [5.042, 5.098, 18.877], [10.339, 9.093, 18.542], [4.987, 9.056, 20.405], [10.322, 2.491, 20.132], [10.318, 5.225, 22.383], [1.566, 4.106, 22.669], [3.321, -0.031, 22.38], [3.319, 5.216, 22.374], [2.972, 9.348, 15.161], [10.321, -0.026, 22.372], [8.749, 4.912, 16.593], [1.578, 5.057, 18.752], [6.82, 6.692, 23.765], [1.568, 0.291, 24.193], [7.001, 9.131, 18.604], [3.299, 7.863, 16.772], [1.566, 2.733, 24.143], [1.271, 7.727, 16.255], [8.628, 9.047, 20.558], [5.065, 2.734, 24.147], [8.57, 5.05, 18.605], [3.318, 2.69, 22.187], [5.257, 1.321, 20.06], [6.867, 2.516, 20.043], [8.568, 5.545, 24.199], [2.991, 8.959, 18.506], [1.535, 3.861, 20.486], [1.553, 6.564, 20.238], [10.333, 1.132, 18.567], [10.319, 7.948, 22.186], [6.819, 7.946, 22.182], [6.791, 7.717, 20.05], [10.32, 6.695, 23.771], [5.07, 5.543, 24.188], [5.03, 8.834, 17.026], [10.321, 2.698, 22.185], [8.593, 3.864, 20.47], [3.321, 6.69, 23.762], [3.32, 7.942, 22.178], [10.321, 1.441, 23.767], [6.821, -0.027, 22.375], [6.821, 1.439, 23.77], [3.431, 2.393, 20.049], [8.538, 1.308, 20.407], [8.571, 0.291, 24.193], [1.57, 9.356, 22.664], [3.32, 1.439, 23.771], [10.307, 7.658, 20.023], [5.088, 3.841, 20.534], [8.569, 7.986, 24.138], [3.259, 7.7, 20.11], [5.069, 7.984, 24.136], [8.572, 2.733, 24.14], [5.069, 4.102, 22.668], [6.821, 5.221, 22.377], [8.57, 4.108, 22.67], [3.331, 6.42, 18.378], [6.624, 6.501, 18.216], [3.382, 3.856, 18.622], [1.572, 7.985, 24.137], [5.071, 9.356, 22.664], [6.212, 7.308, 14.789], [8.661, -0.121, 18.986], [1.572, 5.544, 24.194], [6.752, 3.979, 18.602], [6.815, 2.694, 22.19], [5.057, 6.521, 20.294], [0.346, 2.716, 16.288], [7.933, 3.832, 14.645], [8.231, 8.016, 13.405], [5.395, 1.401, 13.502], [6.054, 3.2, 15.332], [4.953, 10.192, 18.678], [1.844, 1.13, 14.182], [1.439, 8.131, 14.174], [10.344, 6.322, 18.373], [8.797, 7.695, 16.14], [1.605, 1.362, 20.368], [6.865, 9.161, 12.024], [7.243, 1.359, 18.197], [10.293, 3.758, 18.564], [10.168, 9.133, 16.344], [10.355, 6.062, 16.146], [1.505, 0.398, 16.644], [0.504, 6.34, 14.092], [6.83, 7.895, 16.746], [8.494, 6.575, 20.06]]}, "run_times": ["melt and quench of 2 cells with the learned potential PET-MAD, 64 runs (164 atoms): 1,986 to 5,424 s each on 4 vCPUs (AMD EPYC, Intel Xeon).", "r²SCAN relaxation, 128 runs (164 atoms): 110 to 802 s each on 16 vCPUs (AMD EPYC, Intel Xeon).", "HSE06 single point, 4 runs (164 atoms): 373 to 626 s each on 16 vCPUs (AMD EPYC, Intel Xeon)."]}